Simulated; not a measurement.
{"formula": "KRe4O8F13", "space_group": "C2", "property": "relaxed structure and formation energy", "method": {"name": "r²SCAN+rVV10", "program": "our DFT code", "known_error": "On layered crystals in our tests, it missed measured formation enthalpies by 0.08 eV per atom and volumes by 1.9% on average; but in 131 F-rich crystals, r²SCAN+rVV10, mostly without a U, made every volume smaller than the measured one, by 6% on average. Its competing phases and elements may have used any of our builds. Put on one zero, their energies agreed within 0.13 meV per atom in nine of ten, but about one magnetic run in fifty ended in another state."}, "notes": ["The values with spin–orbit coupling rest on a further run, with no atom moved. All the others leave it out. In our tests on six compounds, our DFT code and VASP differed by 0.01 eV per atom on average in the coupling's effect on the formation energy.", "The hull is built from a list of measured and predicted phases of these elements, in the same method. Most of those were relaxed by a learned potential and then loosely by DFT, which in a few left the potential's cell as it was.", "In our tests the cohesive energies of 22 transition metals missed by 0.4 eV per atom on average, and a compound carries its elements' errors in proportion.", "A label such as Re1 counts that element's sites, in the structure's order.", "The formation energy is relative to bcc K, hcp Re, O₂ molecules and F₂ molecules.", "The gap of a halide in r²SCAN+rVV10 is typically 25 to 35% too narrow, by our tests."], "caution": "Some of these results are doubtful; see the notes after them.", "values": {"formation_energy_eV_per_atom": -2.268, "energy_above_hull_meV_per_atom": 2, "cohesive_energy_eV_per_atom": 4.85, "band_gap_eV": 3.68, "gap_is_direct": false, "least_direct_gap_eV": 3.77, "density_g_per_cm3": 5.44, "volume_Å3_per_atom": 13.6, "magnetic_order": "none", "formation_energy_with_spin_orbit_eV_per_atom": -2.255, "band_gap_with_spin_orbit_eV": 3.59, "least_direct_gap_with_spin_orbit_eV": 3.66, "dimensions_of_bonding": 2, "is_polar": true, "nearest_neighbours_Å": {"Re–O": 1.67, "Re–F": 1.83, "K–F": 2.7}, "neighbours": {"K": "10 F at 2.70 to 3.09 Å and 2 O at 2.83 Å [KF₁₀O₂ anticuboctahedron]", "Re1": "2 O at 1.67 and 1.69 Å and 4 F (3 at 1.86 to 1.93 and 1 at 2.18 Å) [ReO₂F₄ octahedron, uneven bonds, angles 75 to 103°]", "Re2": "2 O at 1.67 and 1.68 Å and 4 F (2 at 1.83 to 1.84 and 2 at 2.10 to 2.14 Å) [ReO₂F₄ octahedron, uneven bonds, angles 78 to 102°]", "O1": "1 Re at 1.69 Å and 1 K at 2.83 Å", "O2, O3 and O4": "1 Re at 1.67 to 1.68 Å", "F1": "2 Re at 2.18 Å (140° apart) and 2 K at 2.97 Å", "F2": "1 Re at 1.93 Å and 2 K at 2.70 and 3.09 Å", "F3 and F4": "1 Re at 1.86 to 1.87 Å and 1 K at 2.74 to 2.75 Å", "F5 and F7": "1 Re at 1.83 to 1.84 Å", "F6": "2 Re at 2.10 and 2.14 Å (145° apart)"}, "shortest_distances_of_other_pairs_Å": {"K–Re": 3.86}, "lowest_mixture_of_other_formulas": [{"formula": "KRe2O4F7", "space_group": "P2/c", "share_of_atoms": 0.538, "formation_energy_eV_per_atom": -2.362, "structure_is_from": "the Materials Project"}, {"formula": "ReO2F3", "space_group": "P2_1/c", "share_of_atoms": 0.462, "formation_energy_eV_per_atom": -2.163, "structure_is_from": "the Materials Project"}], "energy_above_that_mixture_meV_per_atom": 2}, "structure": {"cell": {"a": 27.065, "b": 4.909, "c": 5.348, "beta": 95.62}, "sites": [["K", "2a", 0, 0.0536, 0], ["Re", "4c", 0.0759, 0.4692, 0.5584], ["Re", "4c", 0.1971, 0.0056, 0.1139], ["O", "4c", 0.0816, 0.2992, 0.2875], ["O", "4c", 0.1327, 0.5985, 0.6317], ["O", "4c", 0.1453, 0.8232, 0.1329], ["O", "4c", 0.1829, 0.3031, 0.2419], ["F", "2b", 0, 0.3188, 0.5], ["F", "4c", 0.0448, 0.6, 0.8456], ["F", "4c", 0.0464, 0.7755, 0.4042], ["F", "4c", 0.0826, 0.1565, 0.7575], ["F", "4c", 0.1859, 0.1021, 0.7804], ["F", "4c", 0.2327, 0.6833, -0.0533], ["F", "4c", 0.2352, 0.8654, 0.3859]], "relaxed_in": "r²SCAN+rVV10", "before_relaxation": {"source": "a calculated one from the Materials Project", "space_group": "C2", "cell": {"a": 28.212, "b": 5.426, "c": 5.51, "beta": 99.47}, "sites": [["K", "2a", 0, 0, 0], ["Re", "4c", 0.0763, 0.4401, 0.5842], ["Re", "4c", 0.2008, 0.0272, 0.1165], ["O", "4c", 0.0812, 0.2683, 0.327], ["O", "4c", 0.1339, 0.5394, 0.6754], ["O", "4c", 0.1579, 0.8336, 0.1931], ["O", "4c", 0.1791, 0.3062, 0.1899], ["F", "2b", 0, 0.3243, 0.5], ["F", "4c", 0.0483, 0.5862, 0.854], ["F", "4c", 0.052, 0.7261, 0.4098], ["F", "4c", 0.0785, 0.1565, 0.7888], ["F", "4c", 0.1794, 0.0372, 0.7761], ["F", "4c", 0.2395, 0.7172, 0.0029], ["F", "4c", 0.2475, 0.9869, 0.3957]]}}, "notes_on_the_results": {"notes": ["DFT reaches this structure both by itself and after a learned potential has taken the relaxation's first steps. No distortion of lower symmetry was looked for, except any that an order of spins or orbitals brings, so the crystal may be unstable against one.", "The crystal's relaxation moved far from the starting structure.", "Through its 2 O and 4 F, Re1 shares a corner with 1 Re (Re–F–Re 140°). Through its 2 O and 4 F, Re2 shares corners with 2 Re (Re–F–Re 145°). That count leaves out K.", "The strongest bonds, judged by their lengths, form layers and chains, and the shortest contact between those is O–O at 2.78 Å.", "No moments survive from a start with parallel spins.", "The band gap is indirect, from the zone-boundary point k = (1, 0, 0) to the zone-boundary point k = (0.5, 0.5, 0). The least direct gap lies at a point near k = (1, 0.4, 0). Here k is in the reciprocal axes of the conventional cell."]}, "run_times": {"relaxation_and_ground_state": ["The learned potential PET-MAD, first guess at the structure, which DFT may not use (26 atoms): 14 s on 4 vCPUs (AMD EPYC).", "Our DFT code, r²SCAN+rVV10 single point, 2 runs (26 atoms, 25 k-points, spin-polarised): 12 to 20 s each on 16 vCPUs (Intel Xeon).", "Our DFT code, r²SCAN+rVV10 single point (26 atoms, 25 k-points): 28 s on 4 vCPUs (Intel Xeon).", "Our DFT code, r²SCAN+rVV10 relaxation, 4 runs (26 atoms): from 7 s (25 k-points, 2 steps) to 25 s (25 k-points, 9 steps) on 16 vCPUs (Intel Xeon), summing to 75 s.", "Our DFT code, r²SCAN+rVV10 single point with band energies, 2 runs (26 atoms, 30 k-points): 17 s (bands at 21 k-points) and 25 s (bands at 52 k-points) on 16 vCPUs (Intel Xeon).", "Our DFT code, r²SCAN+rVV10+SOC single point with band energies (26 atoms, 25 k-points, bands at 12 k-points): 43 s on 16 vCPUs (Intel Xeon).", "Together these used 54 vCPU-minutes."]}}